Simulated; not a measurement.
{"formula": "Mg2NiWO6", "space_group": "R3", "property": "effective masses", "method": {"name": "r²SCAN+U without spin–orbit coupling or phonons, as the bare bands' conductivity masses, averaged over each edge's carriers at 300 K", "program": "The DFT code and BoltzTraP2 26.3.1"}, "notes": ["A carrier's mass is the harmonic mean over directions.", "The distance to the next band is the least at one k-point, among the states within 0.1 eV of the edge.", "Spin–orbit coupling on its heavy atoms can change the masses markedly.", "The moments are held in their order, which a real crystal may have lost at 300 K. Another order, even of nearly the same energy, can halve or double a heavy mass.", "These masses can depend strongly on the U, and with the same U two codes differed by a quarter in one of our tests. Real carriers in such a crystal may hop as small polarons, which are left out.", "The remaining notes are on the crystal's structure and ground state.", "In our tests on oxides of divalent Mn or Ni, the gap in r²SCAN with a U was mostly too narrow, by up to 1.8 eV.", "With spin–orbit coupling a gap in r²SCAN+U is usually too narrow, so it needn't be nearer the real one than the gap without.", "r²SCAN+U can choose the wrong magnetic order, or give one to a crystal that really has none."], "caution": "Some of these results are doubtful; see the notes after them.", "structure": {"cell": {"a": 5.115, "c": 13.802}, "sites": [["Mg", "3a", 0, 0, 0], ["Mg", "3a", 0, 0, 0.5016], ["Ni", "3a", 0, 0, 0.2099], ["W", "3a", 0, 0, 0.7054], ["O", "9b", 0.0322, 0.3341, 0.7731], ["O", "9b", 0.0453, 0.6769, 0.2793]], "relaxed_in": "r²SCAN+U (U = 2.4 eV on Ni and 3 eV on W)", "starting_structure": "a calculated one from the Alexandria database"}, "values": {"electron_mass_mₑ": 4.3, "electron_masses_by_direction_mₑ": {"in the ab plane": 4.7, "along c": 3.6}, "electron_density_of_states_mass_mₑ": 11, "effective_density_of_conduction_states_at_300_K_per_cm3": 9.2e+20, "distance_to_the_next_conduction_band_of_its_spin_eV": 0.05, "hole_mass_mₑ": 5.6, "hole_masses_by_direction_mₑ": {"in the ab plane": 5.2, "along c": 6.6}, "hole_density_of_states_mass_mₑ": 11, "effective_density_of_valence_states_at_300_K_per_cm3": 9.5e+20, "distance_to_the_next_valence_band_of_its_spin_eV": 0.01}, "ground_state": {"method": "r²SCAN+U", "program": "dft", "energy_above_hull_meV_per_atom": 51, "magnetic_order": "antiferromagnetic"}, "notes_on_the_results": {"notes": ["The magnetic cell is twice as large as the crystal's primitive cell. That folds the bands, so the next band can be the same one, brought from another wavevector."], "on_the_method": {"known_error": "We have no test on magnets or on bands as narrow as its electrons' and holes', whose masses depend strongly on the functional and the U, and whose real carriers often hop as small polarons."}}, "run_times": {"this_property": ["r²SCAN+U single point with band energies, 6 runs (20 atoms, 256 k-points, spin-polarised): from 17 s (bands at 1 k-point) to 68 s (bands at 320 k-points) on 16 vCPUs (AMD EPYC), summing to 4.3 min.", "BoltzTraP2, band interpolation and Boltzmann transport (20 atoms, 16 bands, 346 irreducible k-points): 10 s on 4 vCPUs (AMD EPYC).", "Together these used 70 vCPU-minutes."]}}